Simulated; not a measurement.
{"formula": "KSbTeSe", "space_group": "P3m1", "property": "effective masses", "method": {"name": "r²SCAN+rVV10 without spin–orbit coupling or phonons, as the bare bands' conductivity masses, averaged over each edge's carriers at 300 K", "program": "The DFT code and BoltzTraP2 26.3.1", "known_error": "In our tests against HSE06 with spin–orbit coupling, r²SCAN's mean masses were 8% off for the electrons of 12 semiconductors and 13% off for the holes of nine, which were mostly too light."}, "notes": ["A carrier's mass is the harmonic mean over directions.", "The distance to the next band is the least at one k-point, among the states within 0.1 eV of the edge.", "Spin–orbit coupling on its heavy atoms can change the masses markedly.", "Coordinates of k are in the reciprocal axes of the conventional cell.", "The remaining notes are on the crystal's structure and ground state.", "Without spin–orbit coupling, a narrow gap in r²SCAN+rVV10 of a compound of Sb, Te, Hg or Tl can be too wide as well as too narrow.", "With spin–orbit coupling a gap in r²SCAN+rVV10 is usually too narrow, so it needn't be nearer the real one than the gap without."], "caution": "Some of these results are doubtful; see the notes after them.", "values": {"electron_mass_mₑ": 0.18, "electron_masses_by_direction_mₑ": {"in the ab plane": 0.13, "along c": 1.0}, "electron_density_of_states_mass_mₑ": 0.24, "effective_density_of_conduction_states_at_300_K_per_cm3": 2.9e+18, "conduction_bottom_at": "A", "distance_to_the_next_conduction_band_eV": 0.91, "hole_mass_mₑ": 0.86, "hole_masses_by_direction_mₑ": {"in the ab plane": 0.65, "along c": 2.4}, "hole_density_of_states_mass_mₑ": 4.0, "effective_density_of_valence_states_at_300_K_per_cm3": 2e+20, "valence_top_at": "H", "distance_to_the_next_valence_band_eV": 0.68}, "structure": {"cell": {"a": 4.296, "c": 8.028}, "sites": [["K", "1a", 0, 0, 0], ["Sb", "1a", 0, 0, 0.4657], ["Te", "1b", "1/3", "2/3", 0.688], ["Se", "1c", "2/3", "1/3", 0.2704]], "relaxed_in": "r²SCAN+rVV10", "starting_structure": "a calculated one from the Alexandria database"}, "ground_state": {"method": "r²SCAN+rVV10", "program": "dft", "energy_above_hull_meV_per_atom": 32, "magnetic_order": "none"}, "notes_on_the_results": {"notes": ["HSE06 puts the valence top near k = (0.14, 0.14, 0), so the holes' masses may differ from these."]}, "run_times": {"this_property": ["r²SCAN+rVV10 single point with band energies, 4 runs (4 atoms, 81 k-points): from 10 s (bands at 54 k-points) to 36 s (bands at 271 k-points) on 4 vCPUs (Intel Xeon), summing to 97 s.", "r²SCAN+rVV10 single point with band energies, 2 runs (4 atoms, 81 k-points, bands at 320 k-points): 7 to 13 s each on 16 vCPUs (Intel Xeon).", "BoltzTraP2, band interpolation and Boltzmann transport (4 atoms, 2 bands, 823 irreducible k-points): 34 s on 4 vCPUs (AMD EPYC).", "Together these used 14 vCPU-minutes."]}}